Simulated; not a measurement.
{"formula": "GaP", "space_group": "P6_3mc", "property": "Seebeck coefficient against doping and temperature", "of": {"carriers": "holes"}, "method": {"name": "Boltzmann equation at a constant relaxation time, on HSE06's bands with spin–orbit coupling, as our own script fitted them to its levels and r²SCAN's", "program": "The DFT code and BoltzTraP2 26.3.1"}, "notes": ["BoltzTraP2 interpolated the bands from 372 k-points that symmetry leaves distinct, and misses further points near the edges by about 1 meV.", "Each mass is that of one parabolic band with as many holes and the same conductivity or Seebeck coefficient.", "The values without an axis are for grains of all orientations side by side.", "While one sign of carrier conducts, the coefficient depends on how the relaxation time changes with energy, and not on its length. The second set of values has scattering in proportion to the density of states, which in doped crystals missed measurements by more, nearly always falling short, and sometimes had the wrong sign.", "Doping only moves the Fermi level in the static crystal's bands, which is crude at 10²¹ per cm³. Phonon drag and polarons are left out, and whether the crystal can be so doped or so heated isn't calculated.", "The remaining notes are on the crystal's structure and ground state.", "The gap in r²SCAN is typically 20 to 30% too narrow, by our tests."], "caution": "Some of these results are doubtful; see the notes after them.", "values": {"net_doping_per_cm3": [1e+18, 1e+19, 1e+20, 1e+21], "seebeck_coefficient_microvolt_per_K": {"300 K": [457, 271, 117, 37], "600 K": [574, 377, 194, 71], "900 K": [638, 440, 250, 102]}, "seebeck_coefficient_with_scattering_by_density_of_states_microvolt_per_K": {"300 K": [351, 176, 76, 20], "600 K": [487, 295, 133, 38], "900 K": [558, 362, 181, 58]}, "seebeck_coefficient_by_axis_microvolt_per_K": {"a": {"300 K": [454, 269, 117, 35], "600 K": [570, 374, 190, 68], "900 K": [632, 435, 244, 98]}, "c": {"300 K": [468, 278, 118, 40], "600 K": [583, 387, 205, 77], "900 K": [652, 455, 265, 108]}}, "conductivity_over_relaxation_time_1e18_per_ohm_m_s": {"300 K": [0.045, 0.44, 4.3, 41], "600 K": [0.043, 0.43, 4.3, 41], "900 K": [0.042, 0.42, 4.2, 41]}, "conductivity_over_relaxation_time_by_axis_1e18_per_ohm_m_s": {"a": {"300 K": [0.051, 0.49, 4.9, 42], "600 K": [0.048, 0.48, 4.7, 42], "900 K": [0.046, 0.46, 4.6, 41]}, "c": {"300 K": [0.032, 0.32, 3.3, 39], "600 K": [0.033, 0.33, 3.4, 39], "900 K": [0.034, 0.35, 3.5, 39]}}, "fermi_level_below_the_valence_band_top_eV": {"300 K": [-0.06, 0.0, 0.1, 0.37], "600 K": [-0.19, -0.07, 0.07, 0.36], "900 K": [-0.35, -0.17, 0.03, 0.34]}, "conductivity_mass_in_electron_masses": {"300 K": [0.63, 0.64, 0.65, 0.68], "600 K": [0.65, 0.66, 0.66, 0.69], "900 K": [0.67, 0.67, 0.67, 0.7]}, "seebeck_mass_in_electron_masses": {"300 K": [0.75, 0.81, 0.94, 1.2], "600 K": [0.93, 0.94, 0.98, 1.2], "900 K": [1.0, 1.0, 1.1, 1.2]}, "highest_power_factor_over_relaxation_time_1e10_W_per_m_K2_s": {"300 K": 6.0, "600 K": 21, "900 K": 42}, "doping_at_that_power_factor_per_cm3": {"300 K": 1e+20, "600 K": 7e+20, "900 K": 1e+21}, "seebeck_coefficient_at_that_power_factor_microvolt_per_K": {"300 K": 120, "600 K": 83, "900 K": 104}, "with_a_coefficient_of_at_least_100_microvolt_per_K": {"highest_power_factor_over_relaxation_time_1e10_W_per_m_K2_s": {"600 K": 20}, "doping_at_that_power_factor_per_cm3": {"600 K": 5e+20}, "seebeck_coefficient_at_that_power_factor_microvolt_per_K": {"600 K": 101}}, "gap_of_these_bands_eV": 2.14}, "structure": {"cell": {"a": 3.844, "c": 6.334}, "sites": [["Ga", "2b", "1/3", "2/3", 0], ["P", "2b", "1/3", "2/3", 0.3739]], "relaxed_in": "r²SCAN", "starting_structure": "a calculated one from the Open Quantum Materials Database"}, "ground_state": {"method": "r²SCAN", "program": "dft", "energy_above_hull_meV_per_atom": 10, "magnetic_order": "none"}, "notes_on_the_results": {"notes": ["The bands are r²SCAN's, corrected by a fit to HSE06's own levels at 58 k-points. Near the edges the fit misses a point that is left out of it by about 2 meV, on average.", "The bands have a gap of 2.14 eV, against a gap of 1.70 eV in r²SCAN with spin–orbit coupling.", "Within 0.3 eV of their top, the valence bands have maxima at Γ (one valley), at Γ (one valley, 0.05 eV lower) and at Γ (one valley, 0.23 eV lower).", "The highest power factor is sought among the dopings of 10¹⁷ to 10²¹ per cm³ that give the coefficient the carriers' own sign, and leave the Fermi level within 0.5 eV of the gap. At 600 K its coefficient is under 100 μV/K in size, so the carriers' own conduction of heat would leave a poor thermoelectric.", "The remaining notes are on the crystal's structure and ground state.", "The crystal lies 10 meV per atom above another structure of this formula, a measured one (COD 9008846) in space group F-43m."], "on_the_method": {"known_error": "In our only tests with gaps over 1 eV in r²SCAN, on three oxides and TiCoSb, whose gaps reach 2.2 eV, it fell short of all 14 measured coefficients, typically by a third."}}, "run_times": {"this_property": ["r²SCAN+SOC single point with band energies, 2 runs (4 atoms, 144 k-points): 9 s (bands at 10 k-points) and 45 s (bands at 56 k-points) on 4 vCPUs.", "r²SCAN+SOC single point with band energies, 2 runs (4 atoms, 144 k-points): 11 s (bands at 130 k-points) and 11 s (bands at 241 k-points) on 16 vCPUs (AMD EPYC).", "Gaussian-process model of a hybrid's correction to the bands, 3 runs: 2 to 3 s each on 4 vCPUs (AMD EPYC), summing to 7 s.", "HSE06+SOC single point with band energies, 2 runs (4 atoms, 75 k-points, light settings): 44 s (bands at 28 k-points) and 50 s (bands at 20 k-points) on 16 vCPUs.", "BoltzTraP2, band interpolation and Boltzmann transport (4 atoms, 12 bands, 372 irreducible k-points): 9 s on 4 vCPUs (AMD EPYC).", "BoltzTraP2, band interpolation and search for valleys (4 atoms, 12 bands, 372 irreducible k-points): 8 s on 4 vCPUs (AMD EPYC).", "Together these used 36 vCPU-minutes."]}}